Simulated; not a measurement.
{"formula": "Ra2U2O7", "space_group": "Imma", "property": "magnetic ordering temperature, exchange couplings and magnons", "method": {"name": "r²SCAN+U (U = 1 eV on uranium) fit to collinear orders' energies, with a classical Monte Carlo", "program": "The DFT code and UppASD 6.0.2", "known_error": "Our tests had too few crystals with such spins to give its error."}, "notes": ["These values belong to the calculated collinear order, which may well not be the real one, and another order would have others.", "The couplings are from the energies of collinear orders, with the relaxed crystal held. 14 runs were made, in cells of up to 44 atoms. The k-meshes have 15 to 27 points.", "The Curie–Weiss temperature is much rougher than an ordering temperature, and can have the wrong sign where couplings compete.", "With the same couplings, quantum spins S would have mean-field and Curie–Weiss temperatures (S + 1)/S times as large as these classical ones.", "With a U the couplings and magnons may still be too strong. Classical spins order too low, which can hide that in the temperature.", "An element's sites are numbered as they come in the structure.", "The remaining notes are on the crystal's structure and ground state.", "Nearly all the compounds of Ra from which the hull is built are copies of like elements' compounds, so a missing competing phase is likelier than usual.", "The ground state's moments on uranium are the spins alone, without the orbital moments that spin–orbit coupling brings. The real moments on uranium, and their order, may be quite different, or they may vanish.", "In our tests on UO₂, CeO₂ and CeF₃, the gap in r²SCAN+U was about 1 to 3 eV too narrow (against the measured gaps in Chen and Kaltsoyannis, J. Phys. Chem. C 126, 11426, 2022; Lukens et al., Chemical Science, 2023; and Itoh et al., Journal of Luminescence, 2009).", "With spin–orbit coupling a gap in r²SCAN+U is usually too narrow, so it needn't be nearer the real one than the gap without.", "r²SCAN+U can choose the wrong magnetic order, or give one to a crystal that really has none."], "structure": {"cell": {"a": 8.273, "b": 11.455, "c": 8.363}, "sites": [["Ra", "4a", 0, 0, 0], ["Ra", "4c", 0.25, 0.25, 0.25], ["U", "4b", 0, 0, 0.5], ["U", "4d", 0.25, 0.25, 0.75], ["O", "4e", 0, 0.25, 0.84], ["O", "8h", 0, 0.0918, 0.2899], ["O", "16j", 0.2011, 0.1195, 0.5714]], "relaxed_in": "r²SCAN+U (U = 1 eV on uranium)", "starting_structure": "a guess, made by putting other elements into another crystal's structure, with its cell estimated from like compounds, by learned potentials and a fit to DFT's volumes"}, "values": {"curie_temperature_K": null}, "ground_state": {"method": "r²SCAN+U", "program": "dft", "energy_above_hull_meV_per_atom": 0, "magnetic_order": "ferrimagnetic"}, "notes_on_the_results": {"notes": ["Because of the f moments of U, none of the figures below is given as a value.", "They are fitted to E = −Σ J e·e over pairs of unit vectors, so a positive J favours parallel spins. There are 7 couplings, out to 7.2 Å, which take in those of longer bonds. The fit misses the energies by 0.00 meV per spin, where those energies span 3.2 meV per spin. The spins are U1 1.0 and U2 1.0 μB, by the orders' net moments. Spin–orbit coupling is left out, and the functional describes the f moments of U badly, so what follows may be far from the truth.", "The chief couplings in meV, each with the first atom's number of such neighbours and how their spins lie: U1–U2 −0.81 (4 at 4.10 Å, opposed), 0.00 (4 at 7.15 Å, opposed), +0.01 (4 at 7.20 Å, opposed); U2–U2 −1.01 (2 at 4.14 Å, parallel), 0.00 (4 at 7.09 Å, parallel); U1–U1 −0.03 (2 at 5.73 Å, parallel), 0.00 (4 at 5.88 Å, parallel).", "All of one atom's couplings add up to: U1 +3.14, U2 +1.17 meV. In such a sum each counts as positive where it favours this order. In the model, parallel spins lie 3.2 meV per spin above this order, with the structure held.", "Cooled in UppASD, the model ends in a spiral or canted state, 0.07 meV per spin below this order. That gain is 6.5% of the cooled state's energy. In that state the U1–U2 pairs at 4.10 Å that are opposed in this order have a mean cosine of −0.71, and the U2–U2 pairs at 4.14 Å that are parallel in this order have a mean cosine of +0.02.", "In a classical Monte Carlo (UppASD) the cooled state orders at 3.2 K, against 8.9 K in mean field. That state isn't the collinear order that was calculated. The Curie–Weiss temperature is −16 K for these classical spins."]}, "run_times": {"this_property": ["r²SCAN+U single point, 4 runs (22 atoms, 3×3×3 k-mesh, spin-polarised): 1.7 to 2.4 min each on 4 vCPUs (Intel Xeon), summing to 8.4 min.", "r²SCAN+U single point, 10 runs (spin-polarised): from 59 s (22 atoms, 3×3×3 k-mesh) to 2.5 min (44 atoms, 18 k-points) on 16 vCPUs (Intel Xeon), summing to 19 min.", "UppASD, classical Heisenberg Monte Carlo temperature scan with the model's ground state (4 spins and 36 couplings per cell, supercells of some thousands of spins): 33 s on 16 vCPUs (AMD EPYC).", "Together these used 5.7 vCPU-hours."]}}